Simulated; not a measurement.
{"material": "I4/m Ti₅Te₄(110) on Fm-3m Ni(100)", "family": "joints between two conductors", "design": {"substrate": "Ni", "film": "Ti5Te4", "fit": 1}, "method": "One abrupt interface between two stoichiometric slabs in vacuum, at 0 K, with the film strained to the substrate. Indices are on the axes of each space group's standard setting. Each crystal was relaxed beforehand in r²SCAN+rVV10 in VASP. The learned potential PET-MAD ranked its faces and endings, and with D3 chose the arrangement, and but for magnetic metals and some other magnets set the film's thinning and inner displacements and each slab's far face, which DFT holds as they are. r²SCAN+rVV10 in our DFT code (PAW, 480 eV, dipole correction) relaxed up to 6 Å on each side of the interface, and the same atoms of each slab alone, for up to three pairs of endings. The values are those of the pair with the highest work of separation less the cost of its two cuts, which is the potential's less what the bare slabs gain in DFT.", "check_against_measurements": {"summary": "The works were compared with published values for 30 pairs. The 6 pairs of solid elements, whose values rest on estimated surface energies, were 0.27 J/m² off (root mean square), but the 24 of a metal on a carbide, nitride or boride, mostly measured as liquid drops and then raised by 28% (the median by which the solid metals' calculated surface energies exceed their liquids' measured surface tensions), were 1.3 J/m² too high on average, and their differences hardly beat predicting none (1.15 against 1.26 J/m²). The work functions of 41 faces, nearly all of elements, were 0.31 eV off, and 0.11 eV too low on average. Works between other compounds, and the distance, are unchecked. About a fifth of the library was added after this comparison: most of its magnets, ordered alloys and semimetals, every crystal of over 24 atoms, and those with Pr, Nd or a noble gas.", "properties": {"work of separation": {"bar": "missed, with an error in a change of 1.18 J/m², against a bar of 0.45 and 1.44 for predicting no change", "least_change_taken_as_resolved": "1.45 J/m²"}, "contact potential": {"bar": "missed, with an error in a change of 0.41 eV, against a bar of 0.30 and 0.82 for predicting no change", "least_change_taken_as_resolved": "0.45 eV"}}}, "warnings": ["Nothing tests how far the two crystals would react in time, or whether this interface could be grown. Other faces, endings or oxygen contents can give very different values."], "substrate": {"formula": "Ni", "space_group": "Fm-3m", "lattice_lengths_A": [3.469, 3.469, 3.469], "face": "(100)", "cells_in_the_ending": 1, "outer_planes_before_relaxing": "Ni, Ni at 1.7 Å", "bare_work_function_eV": 5.05}, "film": {"formula": "Ti5Te4", "space_group": "I4/m", "lattice_lengths_A": [10.152, 10.152, 3.738], "face": "(110)", "cells_in_the_ending": 1, "outer_planes_before_relaxing": "TiTe, Te at 0.8 Å, Ti at 2.0 Å, Ti at 2.4 Å", "on_the_relaxed_bare_face": "each element's outermost atom lies at a depth of 0.0 Å for Te and 0.5 Å for Ti", "note": "The lattice lengths are the unstrained crystal's, and the bare levels the strained film's.", "bare_work_function_eV": 3.83}, "fit": "2 cells of Ti₅Te₄(110) on 9 of Ni(100), with [1-11] along [011], in 54.2 Å² and 99 atoms; the film is strained by +4.8% and −3.7% in the plane and −0.1% along its normal", "values": {"work_of_separation_J_per_m2": 2.31, "shortest_distance_across_A": 2.23, "contact_potential_eV": -1.22}, "standard_errors": {}, "definitions": {"work_of_separation_J_per_m2": "The energy to part the interface into two relaxed slabs, with the film still strained.", "shortest_distance_across_A": "The shortest distance between an atom of the substrate and one of the film.", "contact_potential_eV": "The film's work function less the substrate's, on the bare faces that join."}, "search": ["the learned potential PET-MAD, with D3's dispersion, relaxed 32 placings, and has a work of separation of 2.76 J/m² for this one", "Ti₅Te₄ ends, before relaxing and in one cell of its face, in TiTe, Te at 0.8 Å, Ti at 2.0 Å, Ti at 2.4 Å", "in the search, ferromagnetic Ni kept its bulk's structure throughout"], "other_endings": [], "bonding": "shortest distance across 2.23 Å (Ti–Ni, the film's atom first); contacts within 1.17 times their covalent radii and 0.7 Å of both atoms' shortest: Ti–Ni 9.2 per nm² at 2.23–2.66 Å, Te–Ni 14.8 per nm² at 2.47–2.96 Å", "structure": {"cell_A": [[-7.359, 0.0, 0.0], [-2.453, -7.359, 0.0], [0.0, 0.0, 38.4]], "symbols": "Ni Ni Ni Ni Ni Ni Ni Ni Ni Ni Ni Ni Ni Ni Ni Ni Ni Ni Ni Ni Ni Ni Ni Ni Ni Ni Ni Ni Ni Ni Ni Ni Ni Ni Ni Ni Ni Ni Ni Ni Ni Ni Ni Ni Ni Ni Ni Ni Ni Ni Ni Ni Ni Ni Ni Ni Ni Ni Ni Ni Ni Ni Ni Te Ti Te Ti Ti Ti Te Ti Te Te Ti Te Ti Ti Ti Te Ti Te Te Ti Te Ti Ti Ti Te Ti Te Te Ti Te Ti Ti Ti Te Ti Te", "substrate_atoms": 63, "positions_from_the_learned_potential_A": [[-7.36, -4.91, 7.07], [-6.13, -3.68, 8.81], [-7.36, -4.91, 10.54], [-6.13, -3.68, 12.27], [-7.36, -4.91, 14.01], [-6.13, -3.68, 15.74], [-7.36, -4.91, 17.48], [-7.36, -2.45, 7.07], [-6.13, -1.23, 8.81], [-7.36, -2.45, 10.54], [-6.13, -1.23, 12.27], [-7.36, -2.45, 14.01], [-6.13, -1.23, 15.74], [-7.36, -2.45, 17.48], [-4.91, -4.91, 7.07], [-3.68, -3.68, 8.81], [-4.91, -4.91, 10.54], [-3.68, -3.68, 12.27], [-4.91, -4.91, 14.01], [-3.68, -3.68, 15.74], [-4.91, -4.91, 17.48], [-4.91, -2.45, 7.07], [-3.68, -1.23, 8.81], [-4.91, -2.45, 10.54], [-3.68, -1.23, 12.27], [-4.91, -2.45, 14.01], [-3.68, -1.23, 15.74], [-4.91, -2.45, 17.48], [-4.91, -0.0, 7.07], [-6.13, -6.13, 8.81], [-4.91, -0.0, 10.54], [-6.13, -6.13, 12.27], [-4.91, -0.0, 14.01], [-6.13, -6.13, 15.74], [-4.91, -0.0, 17.48], [-2.45, -4.91, 7.07], [-1.23, -3.68, 8.81], [-2.45, -4.91, 10.54], [-1.23, -3.68, 12.27], [-2.45, -4.91, 14.01], [-1.23, -3.68, 15.74], [-2.45, -4.91, 17.48], [-2.45, -2.45, 7.07], [-1.23, -1.23, 8.81], [-2.45, -2.45, 10.54], [-1.23, -1.23, 12.27], [-2.45, -2.45, 14.01], [-1.23, -1.23, 15.74], [-2.45, -2.45, 17.48], [-2.45, -0.0, 7.07], [-3.68, -6.13, 8.81], [-2.45, -0.0, 10.54], [-3.68, -6.13, 12.27], [-2.45, -0.0, 14.01], [-3.68, -6.13, 15.74], [-2.45, -0.0, 17.48], [0.0, 0.0, 7.07], [-8.59, -6.13, 8.81], [0.0, 0.0, 10.54], [-8.59, -6.13, 12.27], [0.0, 0.0, 14.01], [-8.59, -6.13, 15.74], [0.0, 0.0, 17.48], [-7.3, -1.47, 31.33], [-2.38, -2.74, 30.82], [-4.88, -4.01, 30.54], [-7.31, -3.49, 29.34], [-1.4, -1.02, 28.85], [-4.06, -2.23, 28.49], [-6.5, -1.7, 27.31], [-1.62, -2.98, 26.69], [-4.14, -4.24, 26.49], [-7.91, -3.3, 24.16], [-3.06, -4.55, 23.96], [-4.33, -2.16, 23.43], [-6.74, -1.6, 22.12], [-2.04, -2.8, 21.79], [-4.79, -4.06, 21.47], [-7.16, -3.51, 20.05], [-1.11, -1.17, 19.33], [-3.7, -2.35, 19.58], [-8.53, -5.15, 31.33], [-3.6, -6.42, 30.82], [-3.66, -0.33, 30.54], [-8.53, -7.17, 29.34], [-2.62, -4.7, 28.85], [-5.29, -5.91, 28.49], [-7.72, -5.38, 27.31], [-2.85, -6.66, 26.69], [-2.91, -0.56, 26.49], [-9.13, -6.98, 24.16], [-1.84, -0.87, 23.96], [-5.56, -5.84, 23.43], [-8.0, -5.32, 22.14], [-3.28, -6.54, 21.79], [-3.58, -0.36, 21.46], [-8.43, -7.19, 20.02], [-2.29, -4.74, 19.61], [-4.85, -6.09, 19.58]], "relaxed_positions_A": [[-7.36, -4.91, 7.07], [-6.13, -3.68, 8.81], [-7.36, -4.91, 10.54], [-6.13, -3.68, 12.27], [-7.35, -4.9, 13.99], [-6.13, -3.68, 15.73], [-7.4, -4.88, 17.5], [-7.36, -2.45, 7.07], [-6.13, -1.23, 8.81], [-7.36, -2.45, 10.54], [-6.13, -1.23, 12.27], [-7.35, -2.44, 14.01], [-6.13, -1.23, 15.76], [-7.33, -2.46, 17.55], [-4.91, -4.91, 7.07], [-3.68, -3.68, 8.81], [-4.91, -4.91, 10.54], [-3.68, -3.68, 12.27], [-4.91, -4.92, 14.0], [-3.69, -3.67, 15.7], [-4.89, -4.88, 17.39], [-4.91, -2.45, 7.07], [-3.68, -1.23, 8.81], [-4.91, -2.45, 10.54], [-3.68, -1.23, 12.27], [-4.91, -2.45, 14.0], [-3.68, -1.2, 15.75], [-4.92, -2.44, 17.4], [-4.91, 0.0, 7.07], [-6.13, -6.13, 8.81], [-4.91, 0.0, 10.54], [-6.13, -6.13, 12.27], [-4.9, -0.0, 14.0], [-6.15, -6.12, 15.75], [-4.91, 0.02, 17.49], [-2.45, -4.91, 7.07], [-1.23, -3.68, 8.81], [-2.45, -4.91, 10.54], [-1.23, -3.68, 12.27], [-2.45, -4.91, 14.01], [-1.2, -3.66, 15.72], [-2.45, -4.92, 17.28], [-2.45, -2.45, 7.07], [-1.23, -1.23, 8.81], [-2.45, -2.45, 10.54], [-1.23, -1.23, 12.27], [-2.45, -2.44, 14.01], [-1.2, -1.24, 15.76], [-2.41, -2.5, 17.47], [-2.45, 0.0, 7.07], [-3.68, -6.13, 8.81], [-2.45, 0.0, 10.54], [-3.68, -6.13, 12.27], [-2.46, -0.01, 14.01], [-3.68, -6.17, 15.71], [-2.43, -0.04, 17.44], [0.0, 0.0, 7.07], [-8.59, -6.13, 8.81], [0.0, 0.0, 10.54], [-8.59, -6.13, 12.27], [0.01, -0.0, 14.0], [-8.55, -6.14, 15.72], [0.04, 0.02, 17.53], [-7.34, -1.46, 31.39], [-2.42, -2.74, 30.88], [-4.92, -4.0, 30.6], [-7.35, -3.49, 29.4], [-1.43, -1.02, 28.92], [-4.1, -2.22, 28.55], [-6.53, -1.7, 27.37], [-1.66, -2.98, 26.76], [-4.18, -4.23, 26.56], [-7.94, -3.3, 24.22], [-3.1, -4.55, 24.02], [-4.35, -2.16, 23.42], [-6.79, -1.61, 22.19], [-2.05, -2.79, 21.81], [-4.8, -4.08, 21.46], [-7.18, -3.52, 20.12], [-1.1, -1.18, 19.37], [-3.7, -2.38, 19.57], [-8.57, -5.14, 31.39], [-3.64, -6.42, 30.88], [-3.69, -0.32, 30.6], [-8.57, -7.17, 29.4], [-2.66, -4.69, 28.92], [-5.33, -5.9, 28.55], [-7.76, -5.38, 27.37], [-2.89, -6.66, 26.76], [-2.95, -0.55, 26.56], [-9.17, -6.98, 24.22], [-1.87, -0.87, 24.02], [-5.58, -5.83, 23.45], [-8.04, -5.3, 22.2], [-3.32, -6.56, 21.83], [-3.57, -0.35, 21.46], [-8.45, -7.19, 20.12], [-2.26, -4.76, 19.5], [-4.85, -6.07, 19.56]], "largest_force_eV_per_A": 0.07}, "run_times": ["structure search with the learned potential PET-MAD and D3 (99 atoms): 144 s on 16 vCPUs (AMD EPYC).", "r²SCAN+rVV10 relaxation of a slab in our DFT code, 3 runs (36 to 99 atoms): 64 to 695 s each on 16 vCPUs (AMD EPYC).", "r²SCAN+rVV10 single point of a slab in our DFT code (99 atoms): 519 s on 60 vCPUs (AMD EPYC).", "r²SCAN+rVV10 single point of a slab in our DFT code, 2 runs (36 to 63 atoms): 22 to 41 s each on 16 vCPUs (AMD EPYC)."]}